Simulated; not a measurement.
{"material": "amorphous In₅₅Zn₃₉Ga₆ oxide", "family": "amorphous oxide semiconductors", "design": {"base": "In", "second": "Ga", "second_percent": 6, "third": "Zn", "third_percent": 39, "fourth": null, "fourth_percent": 0}, "nominal_atomic_percent": {"Ga": 2.6, "In": 23.86, "O": 56.62, "Zn": 16.92}, "method": "One cell of this glass, which learned potentials quenched from the melt and DFT then relaxed. One cell's values scatter about the glass's. Springs kept the hot anions from pairing. So fast a quench leaves more disorder than a real glass has, and the composition may really crystallise or unmix. VASP then calculated the cells in r²SCAN+rVV10 at one k-point, without spin. A cell counts as relaxed if no force is over 0.15 eV/Å. A learned potential proposes how the ions follow a strain or a field, and directions in which it slides are pinned. That can leave one cell's modulus a fifth too high. The moduli are Voigt's averages, an upper bound. Neighbours are counted within 1.32 times the cation's usual distance to its three nearest anions, and their means are over the cations. The mean bond length averages each kind of bond's median. The formation energy is from the elements' crystals and molecules, whose runs had their own cutoff and k-meshes, with no correction. The electrons' responses are plain r²SCAN's. ε∞ is from our DFT code, by perturbation theory on a 3×3×3 mesh, with the cells as VASP had relaxed them. The ions' part of κ is VASP's, with Born charges from a finite field at one k-point. The spectrum is VASP's, of independent electrons on a 3×3×3 mesh, with the empty bands raised by HSE06's shift. Tauc's line is fitted where α is 30,000 to 200,000 per cm, and no gap is given where it ends well below the cells' lowest transitions. The index is at 633 nm, from our DFT code's ε∞, with that spectrum's dispersion.", "check_against_measurements": {"summary": "Against measurements on dense films and bulk glasses of oxides and oxynitrides, this method's mean error, and its root-mean-square error in a change, were: density 1% low and 5% (45 cases); Young's modulus 18% low and 21% (29 cases); index 1% high and 3% (34 cases); dielectric constant κ 3% low and 37% (76 cases); Tauc gap 13% low and 23% (31 cases, and 1 with no value). Over amorphous materials of all sorts, they were 1% high and 2% for 50 bond lengths, and 1% high and 13% for 53 coordination numbers. No formation energy or thermal conductivity was compared. Those cases had ε∞ from VASP's finite field at one k-point, so the index and κ with our DFT code's ε∞ haven't been compared with measurements.", "properties": {"density": {"bar": "met", "least_change_taken_as_resolved": "12%"}, "Young's modulus": {"bar": "missed, with an error in a change of 21% (23% among films), against a bar of 11% and 64% for predicting no change", "least_change_taken_as_resolved": "26%"}, "refractive index": {"bar": "missed, with an error in a change of 4.1% among films, against a bar of 3.5% and 19% for predicting no change", "least_change_taken_as_resolved": "7%"}, "dielectric constant κ": {"bar": "missed, with an error in a change of 37% (45% among films), against a bar of 15% and 90% for predicting no change", "least_change_taken_as_resolved": "57%"}, "mean bond length": {"bar": "missed, with an error in a change of 2.7% among films, against a bar of 2% and 22% for predicting no change", "least_change_taken_as_resolved": "4%"}, "mean coordination number": {"bar": "missed, with an error in a change of 13% (15% among films), against a bar of 10% and 69% for predicting no change", "least_change_taken_as_resolved": "17%"}}}, "atoms_in_the_cell": {"Ga": 2, "In": 24, "O": 56, "Zn": 17}, "density_g_per_cm3": 6.147, "youngs_modulus_gpa": 98.41, "mean_coordination": 4.837, "mean_bond_length_angstrom": 2.084, "formation_energy_ev_per_atom": -1.692, "static_dielectric_constant": 12.164, "refractive_index": 2.177, "bulk_modulus_gpa": 100.3, "shear_modulus_gpa": 36.817, "electronic_dielectric_constant": 4.349, "hse06_gap_between_levels_at_gamma_ev": 2.124, "failures": [], "structure_from_the_learned_potential": {"cubic_cell_side_angstrom": 11.003, "positions_angstrom": {"Ga": [[6.623, 3.198, 0.656], [7.013, 2.542, 3.655]], "In": [[9.814, 4.306, 3.521], [2.742, 9.928, 10.353], [1.818, 4.716, 9.015], [0.773, 1.833, 8.504], [7.883, 6.226, 10.163], [8.909, 8.492, 1.424], [4.612, 4.944, 6.494], [10.06, 5.124, 7.438], [1.726, 1.338, 2.494], [9.411, 7.526, 4.815], [7.008, 7.795, 7.164], [9.686, 1.915, 5.448], [4.827, 7.371, 4.297], [9.522, 3.578, 10.848], [1.135, 8.146, 7.228], [4.271, 7.312, 8.976], [6.998, 10.439, 4.457], [3.867, 10.318, 3.147], [1.723, 3.356, 5.462], [9.173, 10.423, 6.934], [0.746, 7.356, 10.283], [1.359, 4.954, 1.773], [3.988, 1.752, 8.094], [1.457, 0.092, 5.328]], "O": [[9.612, 7.429, 10.615], [10.895, 0.744, 1.83], [8.087, 2.117, 0.381], [9.463, 4.035, 5.665], [3.31, 0.235, 1.206], [6.389, 6.797, 8.944], [10.331, 10.735, 5.111], [4.9, 5.929, 2.634], [10.468, 9.158, 7.953], [0.619, 1.964, 4.404], [5.125, 9.454, 4.804], [9.264, 10.094, 0.072], [5.162, 2.542, 10.862], [8.356, 5.907, 3.669], [1.74, 10.077, 3.372], [3.754, 3.655, 4.935], [10.068, 1.311, 7.44], [2.167, 1.578, 6.834], [8.823, 2.422, 3.494], [4.325, 0.061, 9.373], [2.72, 3.294, 1.899], [8.65, 6.485, 6.606], [8.14, 10.279, 2.641], [2.02, 6.849, 2.54], [3.35, 6.477, 5.42], [2.754, 2.827, 9.35], [6.59, 3.485, 5.182], [7.199, 7.403, 1.066], [1.229, 0.264, 9.798], [1.103, 8.992, 0.524], [6.048, 6.377, 5.77], [4.642, 8.552, 2.459], [7.568, 4.766, 0.593], [10.194, 8.423, 3.018], [7.823, 0.845, 5.919], [8.917, 4.712, 9.148], [0.302, 7.188, 5.561], [10.363, 4.538, 1.529], [7.746, 9.561, 8.344], [0.493, 6.367, 8.44], [2.366, 9.553, 6.312], [6.1, 3.553, 2.415], [8.026, 8.946, 5.553], [5.161, 8.795, 7.761], [5.918, 1.037, 3.633], [6.368, 10.395, 0.113], [0.851, 3.94, 7.247], [2.296, 8.294, 9.012], [0.318, 3.287, 9.961], [3.559, 5.571, 8.196], [4.176, 8.154, 10.892], [5.014, 0.74, 6.552], [0.9, 4.704, 3.927], [1.997, 5.753, 10.929], [3.118, 1.035, 4.074], [5.36, 3.275, 7.6]], "Zn": [[3.297, 2.91, 0.125], [6.034, 10.075, 9.09], [7.967, 0.299, 0.908], [9.295, 9.059, 9.448], [6.6, 2.147, 6.679], [4.222, 9.925, 6.526], [1.7, 6.441, 4.498], [5.801, 8.719, 0.87], [7.629, 5.118, 5.449], [10.047, 10.662, 3.2], [1.081, 8.568, 2.446], [3.639, 7.091, 1.464], [6.887, 5.753, 2.235], [0.054, 10.8, 0.178], [4.583, 1.827, 4.987], [4.944, 0.677, 0.217], [4.292, 4.12, 3.073]]}}, "structure_relaxed_by_dft": {"cubic_cell_side_angstrom": 10.982, "positions_angstrom": {"Ga": [[6.598, 3.191, 0.627], [6.983, 2.521, 3.624]], "In": [[9.782, 4.3, 3.512], [2.748, 9.912, 10.334], [1.805, 4.703, 9.005], [0.78, 1.832, 8.489], [7.858, 6.213, 10.136], [8.896, 8.456, 1.427], [4.601, 4.95, 6.484], [10.04, 5.128, 7.41], [1.721, 1.345, 2.492], [9.394, 7.519, 4.806], [6.985, 7.776, 7.14], [9.666, 1.909, 5.432], [4.795, 7.373, 4.28], [9.495, 3.579, 10.82], [1.154, 8.113, 7.215], [4.261, 7.29, 8.966], [6.985, 10.414, 4.456], [3.906, 10.353, 3.144], [1.722, 3.348, 5.451], [9.16, 10.393, 6.929], [0.754, 7.347, 10.269], [1.344, 4.954, 1.771], [4.005, 1.761, 8.094], [1.458, 0.094, 5.327]], "O": [[9.605, 7.39, 10.615], [10.875, 0.73, 1.834], [8.066, 2.103, 0.342], [9.425, 4.022, 5.651], [3.302, 0.266, 1.199], [6.359, 6.743, 8.904], [10.315, 10.696, 5.108], [4.879, 5.923, 2.625], [10.458, 9.119, 7.936], [0.603, 1.96, 4.394], [5.117, 9.438, 4.807], [9.254, 10.059, 0.082], [5.13, 2.55, 10.797], [8.334, 5.907, 3.655], [1.777, 10.061, 3.392], [3.743, 3.675, 4.933], [10.056, 1.302, 7.429], [2.184, 1.58, 6.818], [8.799, 2.406, 3.467], [4.321, 0.057, 9.349], [2.698, 3.292, 1.899], [8.626, 6.479, 6.587], [8.12, 10.235, 2.639], [2.016, 6.836, 2.541], [3.334, 6.492, 5.435], [2.74, 2.813, 9.326], [6.559, 3.468, 5.155], [7.18, 7.383, 1.048], [1.229, 0.252, 9.763], [1.118, 8.98, 0.531], [6.028, 6.373, 5.739], [4.62, 8.558, 2.452], [7.559, 4.754, 0.59], [10.187, 8.392, 3.015], [7.816, 0.843, 5.905], [8.901, 4.707, 9.118], [0.295, 7.162, 5.561], [10.332, 4.536, 1.522], [7.739, 9.524, 8.333], [0.489, 6.351, 8.434], [2.363, 9.548, 6.329], [6.054, 3.529, 2.387], [8.009, 8.932, 5.546], [5.152, 8.767, 7.747], [5.878, 1.006, 3.609], [6.366, 10.38, 0.113], [0.839, 3.931, 7.23], [2.298, 8.276, 8.999], [0.323, 3.284, 9.961], [3.544, 5.549, 8.186], [4.172, 8.158, 10.867], [5.029, 0.748, 6.551], [0.891, 4.687, 3.912], [2.024, 5.748, 10.919], [3.109, 1.073, 4.072], [5.37, 3.292, 7.597]], "Zn": [[3.264, 2.894, 0.13], [6.028, 10.044, 9.078], [7.968, 0.3, 0.912], [9.288, 9.021, 9.439], [6.61, 2.154, 6.676], [4.221, 9.919, 6.532], [1.694, 6.419, 4.493], [5.793, 8.709, 0.879], [7.601, 5.107, 5.438], [10.032, 10.616, 3.197], [1.102, 8.568, 2.458], [3.627, 7.078, 1.444], [6.867, 5.742, 2.233], [0.059, 10.779, 0.176], [4.571, 1.847, 5.001], [4.95, 0.685, 0.211], [4.263, 4.106, 3.057]]}}, "run_times": ["r²SCAN response to a field in our DFT code, 4 runs (97 to 99 atoms): 29 to 31 s each on one H100."]}